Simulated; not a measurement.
{"formula": "YAgSe2", "space_group": "P2_12_12_1", "property": "surface energy and band edges", "of": {"face": "(0 0 1)", "termination": "Se, with YAg at 1.39 Å, Se at 2.76 Å and Se at 3.42 Å beneath it as cut"}, "method": {"name": "r²SCAN on a slab, with HSE06 for the band edges that are marked so", "program": "dft", "known_error": "In our tests on ten faces, ionisation energies were on average 0.4 eV off in HSE06 and 0.8 in r²SCAN, and up to 1.1 and 1.7 too low (MgO), and seven faces' affinities 0.3 and 0.4 eV off on average, and up to 0.9 and 1.2; the surface energy is untested."}, "notes": ["The cut breaks 6.9 Ag–Se (2.73 Å) and 6.9 Y–Se (2.87 Å) bonds per nm², for the two new faces together.", "The slab is bare and stoichiometric. A learned potential (PET-OMat) chose its cut and starting positions, from which r²SCAN relaxed it, with its middle held. A reconstruction may have been missed.", "The remaining notes are on the crystal's structure and ground state.", "A real form can lie above another if it is made at high pressure or temperature. DFT can also misrank two forms, as r²SCAN puts rutile above anatase, and hcp Co above bcc.", "r²SCAN puts Cu's and Ag's filled d levels too high, so such a compound's gap is typically 0.6 to 1.1 eV too narrow, and can close."], "caution": "Some of these results are doubtful; see the notes after them.", "values": {"surface_energy_J_per_m2": 0.53, "ionisation_energy_eV": 6.01, "electron_affinity_eV": 4.43, "ionisation_energy_hse06_eV": 6.34, "electron_affinity_hse06_eV": 4.28, "gap_at_face_eV": 1.57, "tensile_surface_stress_averaged_over_directions_N_per_m": 0.6, "outer_atoms_move_out_from_slab_middle_A": {"Se": 0.16}}, "structure": {"cell": {"a": 4.243, "b": 6.821, "c": 13.787}, "sites": [["Ag", "4a", 0.005, 0.2051, 0.3743], ["Y", "4a", 0.2302, 0.7055, 0.3725], ["Se", "4a", 0.2305, 0.5905, 0.7262], ["Se", "4a", 0.2349, 0.991, 0.5258]], "relaxed_in": "r²SCAN", "starting_structure": "a calculated one from the Materials Project", "slab": {"atoms": 32, "thickness_A": 27.6, "surface_cell": {"a": 4.24, "b": 6.82, "gamma": 90.0}}}, "ground_state": {"method": "r²SCAN", "program": "dft", "energy_above_hull_meV_per_atom": 10, "magnetic_order": "none"}, "notes_on_the_results": {"notes": ["Relaxing moves Ag atoms by up to 1.0 Å, so the values are of a face that has rearranged, and may no longer end as it was cut.", "Another cut of this face gives 0.51 J/m².", "The remaining notes are on the crystal's structure and ground state.", "The crystal lies 10 meV per atom above another structure of this formula, one built by analogy with a form of YAgTe₂, in space group P-42_1m."]}, "run_times": {"this_property": ["The learned potential PET-OMat, first guess at the structure, which DFT may not use (16 atoms): 10 s on 4 vCPUs (AMD EPYC).", "The learned potential PET-OMat, screening and relaxations of candidate slabs, 3 runs (at most 128 atoms): from 91 s (1 face) to 10 min (13 faces) on 16 vCPUs (AMD EPYC), summing to 15 min.", "r²SCAN relaxation in a fixed cell, 8 runs (cell with vacuum): from 11 s (16 atoms, 12 k-points, 6 steps) to 54 s (48 atoms, 8 k-points, 7 steps) on 16 vCPUs (AMD EPYC), summing to 4.1 min.", "r²SCAN single point, 9 runs: from 17 s (16 atoms, 6 k-points, cell with vacuum) to 34 s (32 atoms, 3 k-points, cell with vacuum) on 4 vCPUs, summing to 3.6 min.", "r²SCAN single point, 6 runs (cell with vacuum): from 14 s (32 atoms, 15 k-points) to 34 s (48 atoms, 10 k-points) on 16 vCPUs (AMD EPYC), summing to 2.3 min.", "r²SCAN single point with band energies, 4 runs (cell with vacuum): from 38 s (32 atoms, 15 k-points, bands at 26 k-points) to 94 s (48 atoms, 10 k-points, bands at 21 k-points) on 16 vCPUs (AMD EPYC), summing to 4.2 min.", "r²SCAN single point with band energies, 2 runs (16 atoms, bands at 1 k-point): 17 s (24 k-points) and 18 s (30 k-points) on 4 vCPUs (Intel Xeon).", "HSE06 single point with band energies (16 atoms, 24 k-points, bands at 2 k-points): 53 s on 16 vCPUs (AMD EPYC).", "HSE06 single point, 4 runs (cell with vacuum): from 26 s (16 atoms, 6 k-points) to 67 s (32 atoms, 3 k-points) on 16 vCPUs (AMD EPYC), summing to 2.9 min.", "Together these used 8.0 vCPU-hours.", "These runs were for 4 cuts of its faces together."]}}